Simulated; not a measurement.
{"formula": "Sc5Au2Sb", "space_group": "I4/mcm", "property": "relaxed structure and formation energy", "method": {"name": "r²SCAN", "program": "our DFT code", "known_error": "On alloys and other crystals with few anions or none in our tests, it missed measured formation enthalpies by 0.05 eV per atom and volumes by 1.5% on average. Its competing phases and elements may have used any of our builds. Put on one zero, their energies agreed within 0.13 meV per atom in nine of ten, but about one magnetic run in fifty ended in another state."}, "notes": ["A learned potential took the relaxation's first steps, and DFT finished it. No distortion of lower symmetry was looked for, except any that an order of spins or orbitals brings, so the crystal may be unstable against one.", "The values with spin–orbit coupling rest on a further run, with no atom moved. All the others leave it out. In our tests on six compounds, our DFT code and VASP differed by 0.01 eV per atom on average in the coupling's effect on the formation energy.", "The hull is built from a list of measured and predicted phases of these elements, in the same method. Most of those were relaxed by a learned potential and then loosely by DFT, which in a few left the potential's cell as it was.", "In our tests the cohesive energies of 22 transition metals missed by 0.4 eV per atom on average, and a compound carries its elements' errors in proportion.", "The states at the Fermi level are averaged over about 0.1 eV.", "A label such as Sc1 counts that element's sites, in the structure's order.", "The formation energy is relative to hcp Sc (ferromagnetic in r²SCAN, unlike the real metal; the moments lower that metal by about 40 meV per Sc atom), fcc Au and rhombohedral Sb.", "Our list of phases has no other structure of this formula, so none was compared."], "structure": {"cell": {"a": 7.605, "c": 12.089}, "sites": [["Sc", "4c", 0, 0, 0], ["Sc", "16l", 0.1557, 0.6557, 0.1425], ["Au", "8h", 0.3623, 0.8623, 0], ["Sb", "4a", 0, 0, 0.25]], "relaxed_in": "r²SCAN", "before_relaxation": {"source": "a guess, made by putting other elements into a known structure and scaling its cell", "space_group": "I4/mcm", "cell": {"a": 7.565, "c": 12.309}, "sites": [["Sc", "4c", 0, 0, 0], ["Sc", "16l", 0.155, 0.655, 0.1419], ["Au", "8h", 0.3684, 0.8684, 0], ["Sb", "4a", 0, 0, 0.25]]}}, "values": {"formation_energy_eV_per_atom": -0.795, "energy_above_hull_meV_per_atom": 30, "cohesive_energy_eV_per_atom": 4.49, "band_gap_eV": 0.0, "states_at_fermi_level_per_eV_per_atom": 0.89, "unenhanced_sommerfeld_coefficient_mJ_per_K2_per_mol_of_atoms": 2.11, "density_g_per_cm3": 7.03, "volume_Å3_per_atom": 21.85, "magnetic_order": "none", "formation_energy_with_spin_orbit_eV_per_atom": -0.826, "band_gap_with_spin_orbit_eV": 0.0, "states_at_fermi_level_with_spin_orbit_per_eV_per_atom": 0.9, "dimensions_of_bonding": 3, "is_polar": false, "nearest_neighbours_Å": {"Sc–Au": 2.81, "Sc–Sb": 3.02}, "neighbours": {"Sc1": "4 Au at 2.95 Å, 2 Sb at 3.02 Å and 8 Sc at 3.35 Å", "Sc2": "3 Au (1 at 2.81 and 2 at 2.82 Å), 2 Sb at 3.15 Å and 7 Sc at 3.30 to 3.52 Å", "Au": "8 Sc (2 at 2.81, 4 at 2.82 and 2 at 2.95 Å) and 1 Au at 2.96 Å", "Sb": "10 Sc (2 at 3.02 and 8 at 3.15 Å)"}, "lowest_mixture_of_other_formulas": [{"formula": "Sc2Au", "space_group": "Pnma", "share_of_atoms": 0.5, "formation_energy_eV_per_atom": -0.715, "structure_is_from": "the Materials Project"}, {"formula": "Sc5Sb3", "space_group": "Pnma", "share_of_atoms": 0.333, "formation_energy_eV_per_atom": -0.973, "structure_is_from": "the Materials Project"}, {"formula": "ScAu", "space_group": "Cmcm", "share_of_atoms": 0.167, "formation_energy_eV_per_atom": -0.86, "structure_is_by_analogy": true}], "energy_above_that_mixture_meV_per_atom": 30}, "notes_on_the_results": {"notes": ["The ScAu in the mixture lies 5 meV per atom below a measured form, which is in space group Pm-3m (COD 1510291).", "No lower state came from starting with parallel or opposed spins."]}, "run_times": {"relaxation_and_ground_state": ["The learned potential PET-MAD, first guess at the structure, which DFT may not use (16 atoms): 25 s on 4 vCPUs (AMD EPYC).", "Our DFT code, r²SCAN single point, 9 runs (16 atoms): from 11 s (5×5×5 k-mesh, light settings) to 51 s (5×5×5 k-mesh, spin-polarised, light settings) on 4 vCPUs, summing to 4.3 min.", "Our DFT code, r²SCAN single point, 8 runs (spin-polarised, light settings): from 9 s to 30 s (both of those: 16 atoms, 5×5×5 k-mesh) on 16 vCPUs, summing to 2.6 min.", "Our DFT code, r²SCAN relaxation (16 atoms, 5×5×5 k-mesh, 5 steps): 14 s on 16 vCPUs (Intel Xeon).", "Our DFT code, r²SCAN single point with band energies (16 atoms, 5×5×5 k-mesh, bands at 70 k-points): 21 s on 16 vCPUs (Intel Xeon).", "Our DFT code, r²SCAN single point with density of states (16 atoms, 75 k-points, 600-point k-mesh for the density of states): 11 s on 16 vCPUs (AMD EPYC).", "Our DFT code, r²SCAN+SOC single point with density of states (16 atoms, 75 k-points, 600-point k-mesh for the density of states): 43 s on 16 vCPUs (Intel Xeon).", "Together these used 85 vCPU-minutes."]}}